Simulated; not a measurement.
{"formula": "Cs3Y2NpS6", "space_group": "C2/m", "property": "Mössbauer parameters", "of": {"nucleus": "237Np"}, "method": {"name": "r²SCAN+rVV10", "program": "dft", "known_error": "In our tests its isomer shifts missed 6 measured ones by 6 mm/s on average, of a range of 92."}, "notes": ["The parameters are for atoms at rest. They are calculated with harder PAW data than usual. Velocities are for the γ ray of 59.54 keV. The coupling is eQVzz, for the ground level's tabulated quadrupole moment Q of +3886 mb (Stone, IAEA, INDC(NDS)-0833, 2021).", "The isomer shift is against NpAl₂, from the density at the nucleus by a straight line that is fitted to the measured shifts of 6 sites. So few sites, of which only one is in a metal, make the known error itself unsure. The one of Np(VI) was missed by 16 mm/s when it was left out of the fit. We haven't compared this nucleus's calculated couplings with measured ones.", "Spin–orbit coupling is left out, which can move the gradients at and beside Np. In our tests it moved some heavy elements' by next to nothing, and Bi's in Bi₂Se₃ by over half.", "The gradients are those of the magnetic state, whose order, uneven filling of the orbitals or slight distortion can give a site a gradient or an asymmetry that the structure's symmetry forbids.", "The remaining notes are on the crystal's structure and ground state.", "A partly filled 5f shell has several states in r²SCAN, and a calculation can end in one that is up to 0.1 eV per atom above the lowest, with another gap and another ranking of the magnetic orders.", "The ground state's moments on neptunium are the spins alone, without the orbital moments that spin–orbit coupling brings. The real moments on neptunium, and their order, may be quite different, or they may vanish.", "r²SCAN puts the filled 5f levels of neptunium too high and the empty ones too low, so the real gap may be much wider than r²SCAN's.", "With spin–orbit coupling a gap in r²SCAN+rVV10 is usually too narrow, so it needn't be nearer the real one than the gap without.", "r²SCAN+rVV10 can choose the wrong magnetic order, or give one to a crystal that really has none."], "structure": {"cell": {"a": 7.111, "b": 12.317, "c": 8.359, "beta": 106.47}, "sites": [["Cs", "2a", 0, 0, 0], ["Cs", "4g", 0, 0.3338, 0], ["Y", "4h", 0, 0.1667, 0.5], ["Np", "2d", 0, 0.5, 0.5], ["S", "4i", 0.2214, 0, 0.6835], ["S", "8j", 0.2312, 0.3301, 0.6838]], "relaxed_in": "r²SCAN+rVV10", "starting_structure": "a calculated one from the Alexandria database"}, "values": {"sites": {"Np": {"isomer_shift_mm_per_s": 23, "quadrupole_coupling_mm_per_s": null}}}, "ground_state": {"method": "r²SCAN+rVV10", "program": "dft", "energy_above_hull_meV_per_atom": 4, "magnetic_order": "antiferromagnetic"}, "notes_on_the_results": {"notes": ["At Np the calculation gives a quadrupole coupling eQVzz of +32.00 mm/s, from Vzz = +16.4 at 54° to its shortest bond (to S) and η = 0.28, with Vzz in 10²¹ V/m².", "No quadrupole coupling is given as a value, since the f shell may be partly filled, and this calculation can't be relied on for which of its orbitals are filled.", "No hyperfine field is given, since at Np it usually comes mostly from the 5f electrons' orbital moment, which needs spin–orbit coupling."]}, "run_times": {"this_property": ["r²SCAN+rVV10 single point with electric field gradients, with its SCF unconverged, 2 runs (24 atoms, 72 k-points, spin-polarised, 800 eV cutoff): 38 to 94 min each on 16 vCPUs (Intel Xeon).", "r²SCAN+rVV10 single point with electric field gradients (24 atoms, 72 k-points, spin-polarised, 800 eV cutoff): 24 min on 32 vCPUs (Intel Xeon).", "Together these used 48 vCPU-hours."]}}